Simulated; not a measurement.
{"formula": "Mg2Pd2Al", "space_group": "Immm", "property": "electric field gradients and quadrupole couplings", "method": {"name": "r²SCAN", "program": "our DFT code", "known_error": "In our tests on 74 crystals, 83 quadrupole couplings of various elements lay typically 10% from the measured ones, and within 25% four times in five, though small ones can be far off."}, "notes": ["The gradients are for atoms at rest. Vzz is the tensor's principal value of largest size. A coupling is the size of eQVzz/h, for the isotope's tabulated quadrupole moment Q (Stone, IAEA, INDC(NDS)-0833, 2021).", "The gradient at Pd is what is left of large parts that cancel. In our repeats of gradients over 0.3 × 10²¹ V/m² that passed our other checks, our DFT code's and VASP's sizes differed by over a quarter at 3 of 36 sites of Pd and 12 of 55 of Pt."], "caution": "Some of these results are doubtful; see the notes after them.", "structure": {"cell": {"a": 4.031, "b": 5.543, "c": 7.746}, "sites": [["Mg", "4i", 0, 0, 0.3061], ["Pd", "4g", 0, 0.257, 0], ["Al", "2b", 0, 0.5, 0.5]], "relaxed_in": "r²SCAN", "starting_structure": "a calculated one from the Alexandria database"}, "values": {"sites": {"Mg": {"Vzz_1e21_V_per_m2": -1.1, "asymmetry": 0.45, "isotope": "25Mg", "quadrupole_coupling_size_MHz": 5.28, "highest_NQR_line_MHz": 1.53}, "Pd": {"Vzz_1e21_V_per_m2": -11.8, "asymmetry": 0.17, "isotope": "105Pd", "quadrupole_coupling_size_MHz": 189, "highest_NQR_line_MHz": 56.3}, "Al": {"Vzz_1e21_V_per_m2": 4.75, "asymmetry": 0.62, "Vzz_axis": "along c", "isotope": "27Al", "quadrupole_coupling_size_MHz": 16.8, "highest_NQR_line_MHz": 4.74}}}, "ground_state": {"method": "r²SCAN", "program": "our DFT code", "energy_above_hull_meV_per_atom": 77, "magnetic_order": "none"}, "notes_on_the_results": {"notes": ["By Löwdin's projections, Al's p orbital along the axis of Vzz holds 0.83 electrons, and the two across it 0.96 each on average. These counts move charge from anions to cations, so they compare only between sites with like neighbours, and to about 0.03 electron. In our tests an imbalance of under 0.2 electron followed the gradient poorly.", "At Mg and Pd, a coarser mesh of k-points may change the gradient by up to a quarter, or by 0.04 × 10²¹ V/m² where it is small."]}, "run_times": {"this_property": ["Our DFT code, r²SCAN single point with electric field gradients (5 atoms, 4,800 k-points): 13 s on 16 vCPUs (AMD EPYC).", "Our DFT code, r²SCAN single point with electric field gradients (5 atoms, 2,304 k-points): 20 s on 4 vCPUs (AMD EPYC).", "Our DFT code, r²SCAN single point (5 atoms, 1,152 k-points): 15 s on 4 vCPUs (AMD EPYC).", "Together these used 5.8 vCPU-minutes."]}}